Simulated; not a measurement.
{"formula": "YTi", "space_group": "Pbcm", "property": "electric field gradients and quadrupole couplings", "method": {"name": "r²SCAN", "program": "dft", "known_error": "In our tests on 74 crystals, none a known magnet or with a U, 83 quadrupole couplings lay typically 10% from the measured ones, but small ones can be far off, and in four salts with nearly degenerate d orbitals Fe's Mössbauer splittings were mostly 1.6 to 3 times too large."}, "notes": ["The gradients are for atoms at rest. Vzz is the tensor's principal value of largest size. A coupling is the size of eQVzz/h, for the isotope's tabulated quadrupole moment Q (Stone, IAEA, INDC(NDS)-0833, 2021).", "The gradients are those of the magnetic state, whose order, uneven filling of the orbitals or slight distortion can give a site a gradient or an asymmetry that the structure's symmetry forbids. Where it makes a site's atoms differ, the largest is given. An NQR line leaves out the hyperfine field of that order, which would split it.", "The remaining notes are on the crystal's structure and ground state.", "r²SCAN can give a metal moments that are too large, or that the real one lacks, and can choose the wrong order."], "caution": "Some of these results are doubtful; see the notes after them.", "structure": {"cell": {"a": 8.022, "b": 5.122, "c": 5.003}, "sites": [["Y", "4d", 0.1775, 0.0127, 0.25], ["Ti", "4d", 0.4264, 0.5649, 0.25]], "relaxed_in": "r²SCAN", "starting_structure": "a calculated one from the Open Quantum Materials Database"}, "values": {"sites": {"Y": {"Vzz_1e21_V_per_m2": -3.59, "asymmetry": 0.68}, "Ti": {"Vzz_1e21_V_per_m2": 3.73, "asymmetry": 0.34, "Vzz_axis": "at 58° to its shortest bond (to Ti)", "isotope": "49Ti", "quadrupole_coupling_size_MHz": 22.3, "highest_NQR_line_MHz": 4.72}}}, "ground_state": {"method": "r²SCAN", "program": "dft", "energy_above_hull_meV_per_atom": 94, "magnetic_order": "antiferromagnetic"}, "notes_on_the_results": {"notes": ["At Y, a coarser mesh of k-points may change the gradient by up to a quarter, or by 0.04 × 10²¹ V/m² where it is small."]}, "run_times": {"this_property": ["r²SCAN single point with electric field gradients, 2 runs (8 atoms, spin-polarised): 94 s (972 k-points) and 2.4 min (1,792 k-points) on 16 vCPUs (AMD EPYC)."]}}